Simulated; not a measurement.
{"material": "amorphous Ge₃₈As₂₉Se₃₃", "nominal_atomic_percent": {"As": 29.0, "Ge": 38.0, "Se": 33.0}, "how_its_cells_were_made": "A learned potential (a NEP) cooled 6 melts of about 100 atoms (starting temperature 1200 K) at 0.7 K/ps, under 0.3 GPa, and another, PET-MAD, annealed them. VASP, in r²SCAN+rVV10 without spin, then relaxed each glass's atoms and volume at 0 K. The melts were cooled under a load, which was chosen to bring six trial glasses near their measured densities. So fast a quench leaves more disorder than a real glass has, and the composition may really crystallise or unmix.", "cell": "Number 3 of 6. One cell's values scatter about the glass's.", "atoms_in_the_cell": {"As": 28, "Ge": 37, "Se": 32}, "structure": {"method": "A learned potential's quench, last relaxed in r²SCAN+rVV10 by our DFT code.", "cubic_cell_side_angstrom": 13.676, "positions_angstrom": {"As": [[1.86, 3.74, 8.22], [12.65, 8.5, 9.53], [4.93, 4.0, 12.13], [6.13, 11.93, 9.51], [3.41, 7.82, 12.14], [12.78, 6.75, 2.59], [1.6, 2.59, 11.58], [5.95, 1.33, 3.47], [12.78, 9.55, 0.67], [8.69, 13.56, 6.91], [3.32, 2.53, 9.79], [4.07, 7.18, 8.19], [1.51, 9.13, 4.48], [11.16, 5.48, 1.14], [12.16, 9.12, 3.01], [11.93, 4.52, 9.69], [4.18, 10.63, 6.33], [9.46, 3.06, 4.3], [3.93, 11.94, 4.29], [9.78, 13.01, 4.79], [8.0, 3.69, 0.81], [8.02, 4.64, 3.12], [0.59, 7.53, 0.72], [13.41, 6.79, 7.85], [2.13, 10.62, 9.89], [2.68, 4.34, 12.96], [5.35, 5.56, 9.59], [10.36, 3.51, 11.4]], "Ge": [[8.37, 13.61, 12.61], [1.93, 6.0, 11.29], [7.94, 5.86, 9.24], [7.45, 2.08, 6.36], [2.25, 8.74, 2.12], [0.51, 11.58, 0.99], [11.35, 11.42, 10.88], [4.32, 0.54, 5.13], [11.19, 3.3, 2.51], [5.6, 3.21, 0.66], [1.93, 10.6, 7.45], [8.44, 0.91, 3.42], [9.74, 8.89, 3.28], [0.24, 8.91, 6.62], [3.71, 12.52, 9.84], [6.35, 12.12, 7.0], [8.71, 7.55, 6.85], [13.07, 5.1, 4.7], [10.58, 8.86, 8.17], [9.27, 1.99, 9.81], [5.21, 0.73, 1.05], [10.67, 9.9, 12.88], [13.16, 5.61, 11.56], [13.23, 2.66, 8.68], [12.37, 12.46, 8.73], [1.93, 6.13, 8.82], [8.73, 1.33, 1.01], [10.64, 0.57, 8.21], [2.81, 3.83, 5.91], [3.84, 8.88, 9.93], [1.5, 11.64, 4.44], [5.86, 3.76, 3.85], [2.22, 0.56, 12.9], [8.61, 10.82, 4.39], [8.2, 10.76, 1.06], [3.86, 8.25, 5.16], [2.54, 0.55, 8.4]], "Se": [[7.59, 9.71, 6.24], [11.56, 7.39, 11.4], [8.61, 5.12, 11.54], [0.12, 13.05, 12.88], [2.73, 10.79, 1.03], [11.99, 2.07, 6.78], [9.52, 10.61, 9.43], [0.2, 0.59, 9.79], [11.12, 1.5, 0.98], [13.42, 3.15, 3.27], [10.37, 11.67, 1.08], [4.41, 4.6, 2.21], [5.46, 6.53, 11.91], [12.98, 4.44, 13.63], [4.07, 12.95, 12.18], [6.85, 11.45, 2.87], [1.81, 5.69, 4.89], [0.74, 12.45, 6.54], [8.37, 3.57, 8.14], [5.11, 4.42, 6.06], [2.33, 1.81, 4.79], [13.51, 12.58, 3.04], [8.42, 8.38, 1.34], [5.23, 0.91, 7.31], [11.84, 10.04, 6.41], [6.11, 9.55, 9.81], [2.78, 1.06, 1.44], [9.88, 7.02, 4.72], [7.23, 1.31, 10.98], [7.28, 11.46, 12.65], [10.52, 13.57, 11.61], [4.44, 8.18, 2.7]]}}, "density": {"method": "The volume that VASP's r²SCAN+rVV10 gave after the learned potential's quench.", "known_error": "It was about 4% under the measured density in 32 chalcogenide glasses and films.", "g_per_cm3": 4.75}, "thermal_conductivity": {"method": "Calculated by the harmonic theory of Allen and Feldman, in r²SCAN+rVV10 without spin, by our plane-wave PAW DFT code. That relaxed the cell's atoms again at its volume, to 0.003 eV/Å, and found its force constants by perturbation theory, at 300 eV and Γ. They were interpolated to 4×4×4 wavevectors, with the long-ranged forces of the Born charges. A mode's diffusivity sums its couplings to the others by the heat flux, and we gave that sum's delta function a Gaussian's standard deviation of 0.47 meV, which is four spacings of the lower half of the modes. The modes have Bose–Einstein statistics, and the structure is frozen at every temperature. Anharmonicity, the long free paths of sound waves, any electrons' heat and a film's interfaces are left out.", "known_error": "It usually reads low, and it failed its check on changes. For about 35 chalcogenide glasses and films at room temperature, it gave a median of about 0.75 of the measured value, and 0.6 to 1.15 for eight in ten. Most bulk selenides read about 0.7, as did Ge₂Sb₂Te₅, the best-measured film, while one laboratory's films and two Te-rich glasses mostly read high. It followed the changes among bulk Ge–Ga–Se glasses, but among like tellurides it did worse than assuming none. Other temperatures are unchecked, and many such glasses soften or crystallise below 600 K.", "at_300_k_w_per_m_k": 0.188, "along_x_y_and_z_at_300_k_w_per_m_k": [0.174, 0.19, 0.198], "by_temperature_w_per_m_k": {"100 K": 0.166, "150 K": 0.178, "200 K": 0.183, "250 K": 0.186, "300 K": 0.188, "400 K": 0.189, "500 K": 0.19, "600 K": 0.19}}, "dielectric_response": {"method": "Perturbation theory in r²SCAN+rVV10 by our DFT code, on one shifted k-point, with the ions' part from the harmonic modes at Γ. One soft mode can dominate that part in a cell.", "known_error": "These weren't checked against measurements, and defect levels in a quenched cell's gap can inflate them. In 99 chalcogenide cells the electronic constant was a median 6% above that of a method in VASP, and the static one 9%. In this cell, the program warned that the k-points may be too few for this response.", "electronic_dielectric_constant": 13.1, "static_dielectric_constant": 18.1, "mean_born_charges_e": {"As": -0.32, "Ge": 1.81, "Se": -1.81}}, "run_times": ["r²SCAN+rVV10 relaxation, perturbation theory with a field and Allen–Feldman sums in our DFT code (97 atoms): 748 s on 16 vCPUs (AMD EPYC)."]}